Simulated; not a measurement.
{"formula": "K2ZnSiO4", "space_group": "Pca2_1", "property": "refractive index and optical absorption", "method": {"name": "r²SCAN by independent particles, moved to HSE06's gap, without excitons, local fields, phonons or spin–orbit coupling", "program": "dft", "known_error": "In our tests on 54 crystals with direct gaps over 1.2 eV, it missed the refractive index measured below the gap by 3% on average, while Abbe numbers were about a quarter too high, and absorption near the edge was often only half the measured."}, "notes": ["The remaining notes are on the crystal's structure and ground state.", "The gap in r²SCAN is typically 20 to 30% too narrow, by our tests."], "structure": {"cell": {"a": 10.862, "b": 5.408, "c": 15.617}, "sites": [["K", "4a", 0.017, 0.0055, 0], ["K", "4a", 0.0153, 0.5059, 0.3761], ["K", "4a", 0.2345, 0.5548, 0.7524], ["K", "4a", 0.239, 0.0517, 0.6209], ["Zn", "4a", 0.0085, 0.5089, 0.1264], ["Zn", "4a", 0.2413, 0.0374, 0.8741], ["Si", "4a", 0.0072, 0.0107, 0.2491], ["Si", "4a", 0.2349, 0.533, 0.5026], ["O", "4a", 0.0127, 0.2824, 0.727], ["O", "4a", 0.0253, 0.8293, 0.6628], ["O", "4a", 0.0835, 0.9159, 0.829], ["O", "4a", 0.1051, 0.4071, 0.5341], ["O", "4a", 0.1497, 0.0732, 0.2766], ["O", "4a", 0.1756, 0.5666, 0.0859], ["O", "4a", 0.2042, 0.8036, 0.4609], ["O", "4a", 0.2036, 0.3516, 0.9304]], "relaxed_in": "r²SCAN", "starting_structure": "a calculated one from the Materials Project"}, "values": {"refractive_index_at_long_wavelengths": 1.63, "electronic_permittivity": 2.64, "refractive_index_at_589_nm": 1.64, "birefringence_at_long_wavelengths": 0.004, "birefringence_at_589_nm": 0.004, "abbe_number": 60, "onset_of_direct_absorption_at_1_per_μm_eV": 5.98, "onset_above_band_gap_eV": 0.51, "onset_of_direct_absorption_at_10_per_μm_eV": 6.76, "direct_absorption_at_589_nm_per_μm": 0, "efficiency_of_an_ideal_solar_cell_0.5_μm_thick_by_direct_absorption_percent": 0.0}, "measured": ["Measured on K2ZnSiO4 (isometric): refractive index 1.622 (at 589 nm)."], "ground_state": {"method": "r²SCAN", "program": "dft", "energy_above_hull_meV_per_atom": 0, "magnetic_order": "none"}, "notes_on_the_results": {"notes": ["Every transition is moved up by 1.16 eV, which makes the least direct gap 5.51 eV, as in HSE06. The band gap in HSE06 is 5.47 eV, and without phonons nothing is absorbed between the two.", "The transition across r²SCAN's least direct gap, at Γ, is forbidden or nearly so: its Kane energy 2|p|²/m is under 0.01 eV. The first transition at that point whose mean Kane energy is 1 eV or more lies 0.62 eV higher.", "Direct absorption that is under 1 per μm, but can still matter in a thick piece, begins at the least direct gap of 5.51 eV.", "The polarisations' onsets lie close together: their spread, from where one reaches 1 per μm to where all do, is 0.04 eV.", "Up to 13 eV, the mean ε₂, smoothed by 0.1 eV, has peaks of 1.5 at 8.0 eV and 2.5 at 10.2 eV.", "The onsets share the error of HSE06's gap. In our tests on crystals other than halides to which it gave 4 to 6 eV, HSE06 missed 14 measured band gaps by 0.4 eV on average, nearly always too narrow, and 28 edges of absorption by as much, either way."]}, "run_times": {"this_property": ["HSE06 single point with band energies (64 atoms, 6 k-points, bands at 6 k-points): 70 s on 32 vCPUs (AMD EPYC).", "r²SCAN single point with independent-particle optics (64 atoms, 24 k-points, 12-point k-mesh for the optics, 426 bands, k·p interpolation between the k-points): 99 s on 16 vCPUs (AMD EPYC).", "r²SCAN single point with independent-particle optics (64 atoms, 24 k-points, 1 k-point for the optics, 111 empty bands): 63 s on 16 vCPUs (AMD EPYC).", "Together these used 81 vCPU-minutes."]}}